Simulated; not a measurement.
{"formula": "TmCoGa5", "space_group": "P4/mmm", "property": "optical response and colour of a metal", "method": {"name": "r²SCAN", "program": "our DFT code", "known_error": "In our tests on 21 metals, its reflectance near 633 nm missed the measured one by 4 percentage points in the median, but by 19 to 28 in copper, TiN and AuAl₂, and in an earlier test by 38 in VN."}, "notes": ["The spectrum is that of independent particles, without local fields or spin–orbit coupling. The free electrons' damping isn't calculated, but taken as 0.1 eV. The transitions between bands are smeared by 0.1 eV, and their lifetimes, which would smooth peaks and dips, are left out.", "A reflectance is a flat surface's at normal incidence, and the colour is that of its mirror reflection in daylight. They and ε are means over polarisations. The film is free-standing and has that mean ε, and the sunlight is AM1.5G. The sphere is far smaller than the wavelength, and a value for a range is a mean over photon energy. The dip is the lowest clear local minimum from 390 to 750 nm, and its place is only rough.", "The 4f electrons of Tm are held in the core, so every transition from or to them is missing.", "The lowest plasmon is taken as the first energy at which ε₁ rises through zero with an ε₂ under 2, or under 5 if that zero is sharp. The strongest peak of energy loss can lie far higher. Over 8 eV ε₁ often grazes zero, so the plasmon can be many eV wide, and another zero could have counted. Its energy hasn't been tested against measurement.", "The remaining notes are on the crystal's structure and ground state.", "Tm is calculated as trivalent, with its 4f electrons held in the core, so their moment and levels are left out. Its PAW file is pslibrary's, regenerated with an added f projector that was set by agreement with VASP."], "structure": {"cell": {"a": 4.158, "c": 6.7}, "sites": [["Tm", "1a", 0, 0, 0], ["Co", "1b", 0, 0, 0.5], ["Ga", "1c", 0.5, 0.5, 0], ["Ga", "4i", 0, 0.5, 0.3096]], "relaxed_in": "r²SCAN", "starting_structure": "a calculated one from the Materials Project"}, "values": {"unscreened_plasma_energy_of_free_electrons_eV": 4.83, "least_unscreened_plasma_energy_over_polarisations_eV": 3.73, "polarisation_of_plasmon_and_onset": "across c", "lowest_plasmon_eV": 15.01, "interband_onset_eV": null, "reflectance_percent": {"450 nm": 62, "550 nm": 53, "633 nm": 51, "650 nm": 52}, "permittivity_at_633_nm": {"ε1": 7.7, "ε2": 23}, "dip_in_reflectance": {"wavelength_nm": 620, "reflectance_percent": 51}, "interband_ε2": {"0.5 eV": 36, "0.75 eV": 34, "1 eV": 29, "1.25 eV": 25, "1.5 eV": 23, "2 eV": 23, "3 eV": 23, "5 eV": 8.0}, "colour_CIELAB": {"L*": 78, "a*": 1, "b*": -8, "C*": 8}, "sunlight_absorbed_by_an_opaque_piece_percent": 41, "daylight_through_a_10_nm_film_percent": 16, "width_of_hyperbolic_range_eV": 0.0, "absorption_of_a_small_sphere_in_water_um2_per_um3": {"400 to 700 nm": 9.1, "700 to 1350 nm": 5.2}, "mean_interband_ε2_from_800_to_2500_nm": 29}, "ground_state": {"method": "r²SCAN", "program": "our DFT code", "energy_above_hull_meV_per_atom": 0, "magnetic_order_without_4f_moments": "none"}, "notes_on_the_results": {"notes": ["The free electrons' plasma energy is 4.83 eV (5.3 across c and 3.7 along c). The plasmon is given for light polarised across c, where the crystal conducts best. That polarisation's ε₁ first rises through zero at 1.46 eV, but with an ε₂ of 21 that is too damped to count as a plasmon. The lowest zero that is sharp, or has little loss, is the plasmon at 15.01 eV.", "Up to 8 eV, the mean ε₂ of the transitions between bands has a local peak of 33 at 2.6 eV. For light polarised across c, the ε₂ of the transitions between bands is already over 1 at 0.3 eV, the lowest energy that is looked at, so no onset is given. A clear window, in which it stays under 1 just above the plasmon, is looked for only where the plasmon lies under 5 eV.", "At 633 nm, depending on the polarisation, it reflects 48% across c and 57% along c, a contrast of 9 points.", "The absorption of a small sphere of it in water has no strong, clear peak between 0.5 and 5 eV, but rises to 66 μm² per μm³ by 5 eV. The sphere's plasmon needs ε₁ near −3.5 and a small ε₂.", "From 0.66 eV to 1.45 eV, ε₁ is negative for one polarisation and positive for another, and that is the widest of several such stretches. But to count as hyperbolic it has to be larger in size than ε₂ in both, and no such range is 0.05 eV wide. Within that stretch it comes nearest at 1.05 eV, where ε is −10 + 28i across c and 12 + 33i along c."]}, "run_times": {"this_property": ["Our DFT code, r²SCAN single point with independent-particle optics (7 atoms, 512 k-points, 46 empty bands): 4.8 min on 4 vCPUs (AMD EPYC)."]}}